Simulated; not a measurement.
{"formula": "NbNi12Ga3", "space_group": "P4/mmm", "property": "relaxed structure and formation energy", "method": {"name": "r²SCAN", "program": "dft", "known_error": "On magnetic metals in our tests, it missed measured formation enthalpies by 0.08 eV per atom and volumes by 2% on average. Its competing phases and elements may have used any of our builds. Put on one zero, their energies agreed within 0.13 meV per atom in nine of ten, but about one magnetic run in fifty ended in another state."}, "notes": ["A learned potential took the relaxation's first steps, and DFT finished it. No distortion of lower symmetry was looked for, except any that an order of spins or orbitals brings, so the crystal may be unstable against one.", "The hull is built from a list of measured and predicted phases of these elements, in the same method. Most of those were relaxed by a learned potential and then loosely by DFT, which in a few left the potential's cell as it was.", "In our tests the cohesive energies of 22 transition metals missed by 0.4 eV per atom on average, and a compound carries its elements' errors in proportion.", "The states at the Fermi level are averaged over about 0.1 eV.", "A label such as Ni1 counts that element's sites, in the structure's order.", "The formation energy is relative to bcc Nb, ferromagnetic fcc Ni and α-Ga.", "Our list of phases has no other structure of this formula, so none was compared.", "The relaxed crystal is itself among the listed phases, one from the Materials Project."], "caution": "Some of these results are doubtful; see the notes after them.", "values": {"formation_energy_eV_per_atom": -0.293, "energy_above_hull_meV_per_atom": 0, "cohesive_energy_eV_per_atom": 4.72, "band_gap_eV": 0.0, "states_at_fermi_level_per_eV_per_atom": 0.49, "unenhanced_sommerfeld_coefficient_mJ_per_K2_per_mol_of_atoms": 1.17, "density_g_per_cm3": 9.24, "volume_Å3_per_atom": 11.3, "magnetic_order": "ferromagnetic", "kind_of_order_is_decided_in_this_method": false, "net_moment_μB_per_formula_unit": 1.79, "dimensions_of_bonding": 3, "is_polar": false, "nearest_neighbours_Å": {"Ni–Ga": 2.48, "Ni–Ni": 2.5, "Nb–Ni": 2.53}, "neighbours": {"Nb": "12 Ni (4 at 2.53 and 8 at 2.55 Å) [cuboctahedron]", "Ni1": "4 Nb at 2.53 Å and 8 Ni at 2.55 Å [cuboctahedron]", "Ni2 and Ni3": "8 Ni at 2.50 to 2.51 Å and 4 Ga at 2.53 Å [cuboctahedron]", "Ni4": "8 Ni (2 at 2.51, 4 at 2.53 and 2 at 2.55 Å), 2 Ga at 2.53 Å and 2 Nb at 2.55 Å [cuboctahedron]", "Ni5": "4 Ga (2 at 2.48 and 2 at 2.50 Å) and 8 Ni (4 at 2.50 and 4 at 2.53 Å) [cuboctahedron]", "Ga1 and Ga2": "12 Ni at 2.48 to 2.53 Å [cuboctahedron]"}, "shortest_distances_of_other_pairs_Å": {"Ga–Ga": 3.46, "Nb–Nb": 3.58, "Nb–Ga": 3.61}, "lowest_mixture_of_other_formulas": [{"formula": "NbNi9Ga2", "space_group": "P4/mmm", "share_of_atoms": 0.75, "formation_energy_eV_per_atom": -0.298, "structure_is_by_analogy": true}, {"formula": "Ni3Ga", "space_group": "Pm-3m", "share_of_atoms": 0.25, "formation_energy_eV_per_atom": -0.278, "structure_is_from": "the Materials Project"}], "energy_above_that_mixture_meV_per_atom": 0}, "structure": {"cell": {"a": 3.576, "c": 14.137}, "sites": [["Nb", "1a", 0, 0, 0], ["Ni", "1c", 0.5, 0.5, 0], ["Ni", "1d", 0.5, 0.5, 0.5], ["Ni", "2h", 0.5, 0.5, 0.2529], ["Ni", "4i", 0, 0.5, 0.1287], ["Ni", "4i", 0, 0.5, 0.3768], ["Ga", "1b", 0, 0, 0.5], ["Ga", "2g", 0, 0, 0.2551]], "relaxed_in": "r²SCAN", "before_relaxation": {"source": "a calculated one from the Materials Project", "space_group": "P4/mmm", "cell": {"a": 3.579, "c": 14.146}, "sites": [["Nb", "1a", 0, 0, 0], ["Ni", "1c", 0.5, 0.5, 0], ["Ni", "1d", 0.5, 0.5, 0.5], ["Ni", "2h", 0.5, 0.5, 0.2539], ["Ni", "4i", 0, 0.5, 0.1297], ["Ni", "4i", 0, 0.5, 0.3773], ["Ga", "1b", 0, 0, 0.5], ["Ga", "2g", 0, 0, 0.2557]]}}, "notes_on_the_results": {"notes": ["The magnetic order is undecided, since the lowest states are too close to rank with confidence. DFT often gives a metal weak moments that the real one lacks, so this one's may not be real."]}, "run_times": {"relaxation_and_ground_state": ["The learned potential PET-OMat, first guess at the structure, which DFT may not use (16 atoms): 10 s on 4 vCPUs (AMD EPYC).", "r²SCAN single point, 7 runs: from 11 s (16 atoms, 50 k-points, spin-polarised) to 1.9 min (16 atoms, 1,352 k-points, spin-polarised) on 4 vCPUs, summing to 6.5 min.", "r²SCAN single point (32 atoms, 128 k-points, spin-polarised, light settings): 31 s on 16 vCPUs (AMD EPYC).", "r²SCAN single point, 2 runs (spin-polarised): 4 s (16 atoms, 1,176 k-points) and 7 s (32 atoms, 676 k-points) on one H100 GPU.", "r²SCAN relaxation (16 atoms, 256 k-points, spin-polarised, 6 steps): 19 s on 16 vCPUs (AMD EPYC).", "r²SCAN single point, 14 runs (spin-polarised, light settings): from 42 s to 30 min (both of those: 16 atoms, 256 k-points) on 4 vCPUs, summing to 95 min.", "r²SCAN single point, 16 runs (spin-polarised, light settings): from 31 s to 6.6 min (both of those: 32 atoms, 128 k-points) on 16 vCPUs, summing to 43 min.", "r²SCAN single point, 4 runs (32 atoms, 128 k-points, spin-polarised, light settings): 15 to 55 s each on one H100 GPU, summing to 2.0 min.", "r²SCAN single point, with its SCF unconverged (16 atoms, 256 k-points, spin-polarised, light settings): 16 min on 4 vCPUs (Intel Xeon).", "r²SCAN single point with band energies (16 atoms, 1,352 k-points, bands at 141 k-points, spin-polarised): 39 s on 16 vCPUs (AMD EPYC).", "Together these used 20 vCPU-hours and 2.2 min of an H100."]}}